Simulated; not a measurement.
{"formula": "Mn2Fe3Cr(PO4)6", "space_group": "P1", "property": "refractive index and optical absorption", "method": {"name": "r²SCAN+U by independent particles, moved to HSE06's gap, without excitons, local fields, phonons or spin–orbit coupling", "program": "dft", "known_error": "We have no test on magnets, and in our tests on 54 other crystals with direct gaps over 1.2 eV, it missed the refractive index measured below the gap by 3% on average."}, "notes": ["HSE06 can hold up moments and open a false gap in a compound that is really a metal, as many with one d electron or a mixed valence are.", "The onsets share the error of HSE06's gap. In our tests on 44 magnetic insulators of 3d metals, HSE06 missed the measured gap, mostly an edge of absorption, by 0.7 eV on average, and was usually too wide.", "The remaining notes are on the crystal's structure and ground state.", "In our tests on oxides, the gap in r²SCAN with a U missed measured ones by 0.5 eV on average, and was about as often too wide as too narrow.", "r²SCAN+U can choose the wrong magnetic order, or give one to a crystal that really has none.", "With a U, an order of the d orbitals can distort a crystal far more than it really does."], "caution": "Some of these results are doubtful; see the notes after them.", "values": {"refractive_index_at_long_wavelengths": 2.1, "electronic_permittivity": 4.41, "refractive_index_at_589_nm": 2.22, "refractive_index_at_589_nm_by_polarisation": {"at 63° from c": 1.85, "at 18° from a": 2.07, "at 27° from c": 2.68}, "birefringence_at_long_wavelengths": 0.392, "birefringence_at_589_nm": 0.826, "abbe_number": null, "onset_of_direct_absorption_at_1_per_μm_eV": 1.17, "onset_above_band_gap_eV": 0.0, "onset_of_direct_absorption_at_10_per_μm_eV": 1.36, "direct_absorption_at_589_nm_per_μm": 14, "efficiency_of_an_ideal_solar_cell_0.5_μm_thick_by_direct_absorption_percent": 33.1}, "structure": {"cell": {"a": 8.367, "b": 8.392, "c": 8.523, "alpha": 118.92, "beta": 91.07, "gamma": 118.9}, "sites": [["Mn", "1a", 0, 0, 0], ["Mn", "1a", 0.4975, 0.0009, 0.5029], ["Fe", "1a", 0.1425, 0.6996, 0.8456], ["Fe", "1a", 0.3588, 0.2891, 0.6463], ["Fe", "1a", 0.8568, 0.2949, 0.1476], ["Cr", "1a", 0.6413, 0.7126, 0.3562], ["P", "1a", 0.0378, 0.793, 0.2462], ["P", "1a", 0.2526, 0.5029, 0.4549], ["P", "1a", 0.451, 0.2103, 0.9645], ["P", "1a", 0.5518, 0.7856, 0.0385], ["P", "1a", 0.7506, 0.4963, 0.5399], ["P", "1a", 0.9568, 0.1944, 0.7451], ["O", "1a", 0.0407, 0.8309, 0.0831], ["O", "1a", 0.0907, 0.3219, 0.2617], ["O", "1a", 0.1127, 0.1681, 0.6789], ["O", "1a", 0.1947, 0.6306, 0.612], ["O", "1a", 0.2359, 0.9652, 0.4023], ["O", "1a", 0.2467, 0.0353, 0.9499], ["O", "1a", 0.3239, 0.3928, 0.5028], ["O", "1a", 0.3901, 0.8101, 0.9998], ["O", "1a", 0.4144, 0.6793, 0.4308], ["O", "1a", 0.4382, 0.1702, 0.7672], ["O", "1a", 0.4944, 0.4325, 0.1214], ["O", "1a", 0.5157, 0.5683, 0.8877], ["O", "1a", 0.5733, 0.8282, 0.24], ["O", "1a", 0.5899, 0.3153, 0.5554], ["O", "1a", 0.6018, 0.1742, 0.0089], ["O", "1a", 0.6816, 0.6149, 0.4954], ["O", "1a", 0.7534, 0.9655, 0.0558], ["O", "1a", 0.7553, 0.0157, 0.5886], ["O", "1a", 0.8215, 0.3866, 0.3881], ["O", "1a", 0.8788, 0.8141, 0.3185], ["O", "1a", 0.9104, 0.6808, 0.7344], ["O", "1a", 0.9482, 0.1622, 0.9124], ["O", "1a", 0.9923, 0.415, 0.8073], ["O", "1a", 0.9969, 0.5676, 0.1686]], "relaxed_in": "r²SCAN+U (U = 1.7 eV on Mn, 2.5 eV on Fe and 1 eV on Cr)", "starting_structure": "a calculated one from the Materials Project"}, "ground_state": {"method": "r²SCAN+U", "program": "dft", "energy_above_hull_meV_per_atom": 49, "magnetic_order": "ferrimagnetic", "kind_of_order_is_decided_in_this_method": false}, "notes_on_the_results": {"notes": ["Every transition is moved up by 1.00 eV, which makes the least direct gap 1.17 eV, as in HSE06. That is also its band gap.", "The transition across r²SCAN+U's least direct gap, at Γ, is weak: its Kane energy 2|p|²/m is 0.02 eV, as a mean over polarisations. No transition at that point up to 3.0 eV higher has a mean Kane energy of 1 eV.", "Some polarisation reaches 1 per μm at 1.17 eV, and at 1.26 eV all of them do, a spread of 0.09 eV. The first polarisation lies at 17° from b and the last nearly perpendicular to the ab plane, 88° apart.", "Up to 8 eV, the mean ε₂, smoothed by 0.1 eV, has peaks of 2.5 at 1.3 eV, 2.7 at 2.2 eV and 2.1 at 5.6 eV.", "Light of 589 nm lies above the direct gap, so the index there is the real part of a complex one, which we haven't tested and which can change fast with the wavelength. The mean index doesn't rise from 656 nm to 486, where it is 2.21 and 1.54, so it has no Abbe number.", "Sunlight (AM1.5G) offers 41.4 mA/cm² above the band gap of 1.17 eV, of which a film 500 nm thick on a mirror, with no reflection at its front, absorbs 41.0. With only the radiative loss of a perfect absorber with that gap, a film's efficiency would be 33.1%. That is as uncertain as the absorption near the edge.", "The shift exceeds the gap that it corrects, so the strength of the absorption near the edge is uncertain. Where that absorption is strong, the index is uncertain too, even at long wavelengths. In a magnet one shift for all transitions is crude, and those within an ion's own shell, which colour many such crystals, are missing.", "The remaining notes are on the crystal's structure and ground state.", "The crystal's relaxation began in space group R3 with 36 atoms in the primitive cell, and didn't keep that symmetry.", "The magnetic order is undecided, since the lowest states are too close to rank with confidence."]}, "run_times": {"this_property": ["HSE06 single point with band energies (36 atoms, 3×3×3 k-mesh, bands at 8 k-points, spin-polarised): 2.7 min on 32 vCPUs (AMD EPYC).", "r²SCAN+U single point with independent-particle optics (36 atoms, 120 k-points, 60-point k-mesh for the optics, 269 bands, k·p interpolation between the k-points, spin-polarised): 5.2 min on 16 vCPUs (AMD EPYC).", "r²SCAN+U single point with independent-particle optics (36 atoms, 120 k-points, 1 k-point for the optics, 71 empty bands, spin-polarised): 6.3 min on 16 vCPUs (AMD EPYC).", "Together these used 4.5 vCPU-hours."]}}